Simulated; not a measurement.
{"formula": "Ag2ZnSiSe4", "space_group": "I-4", "property": "point defect", "of": {"defect": "interstitial H"}, "method": {"name": "r²SCAN supercell at one k-point, searched from several starting structures in PBEsol, corrected for its size, and set against HSE06's band edges", "program": "VASP 6.6.1, with our DFT code for the band edges and the permittivity, and pydefect 0.10.1 for the correction", "known_error": "Hydrogen's levels were 0.07 eV from measured ones on average in eight semiconductors; formation energies were 0.5 eV off for Schottky and Frenkel pairs, nearly all in halides, and a like calculation of neutral oxygen vacancies was 0.8 eV off."}, "notes": ["Charges from +1 to −1 were calculated, in a supercell of 48 atoms whose images lie 10.9 Å apart. There, at one mean-value k-point, away from Γ, VASP relaxed eleven defect structures with PBEsol, and then, with r²SCAN, the best at each charge that the defect held. A relaxation stops, often at its first step in the second functional, once it is predicted to gain under 4 meV more in the first or 8 meV in the second, and that gain is counted. One that runs out of steps may have up to 50 meV left. The size correction (after Kumagai and Oba) uses a static permittivity of 9.5 to 10.0 by axis.", "H₂ is taken as no richer than at 1000 K and 1 bar, and all else is at 0 K.", "Only its likeliest places were calculated, so a lower one may have been missed. Only the nearest neighbours are listed, so longer bonds may be left out.", "The remaining notes are on the crystal's structure and ground state.", "r²SCAN puts Cu's and Ag's filled d levels too high, so such a compound's gap is typically 0.6 to 1.1 eV too narrow, and can close."], "values": {"host_band_gap_eV": 1.97, "stable_charges": [1, -1], "transition_levels": [{"charges": "+1/-1", "above_valence_band_eV": 1.27, "below_conduction_band_eV": 0.7}], "formation_energy_with_fermi_level_at_valence_band_top_eV": {"+1": 0.6, "0": 2.45, "-1": 3.15}, "formation_energy_with_fermi_level_in_mid_gap_eV": 1.59, "growth_for_these_energies": {"favours_the_defect": "most", "chemical_potentials_from_elements_at_0_K_eV": {"H": -0.71}, "in_equilibrium_with": ["H₂ gas at 1000 K and 1 bar"]}}, "structure": {"cell": {"a": 5.981, "c": 10.79}, "sites": [["Ag", "2a", 0, 0, 0], ["Ag", "2c", 0, 0.5, 0.25], ["Zn", "2b", 0, 0, 0.5], ["Si", "2d", 0, 0.5, 0.75], ["Se", "8g", 0.2096, 0.2645, 0.6295]], "relaxed_in": "r²SCAN", "starting_structure": "a calculated one, made by putting other elements into a structure from the Materials Project or the Crystallography Open Database and relaxing it with the learned potential PET-OMat"}, "ground_state": {"method": "r²SCAN", "program": "our DFT code", "energy_above_hull_meV_per_atom": 6, "magnetic_order": "none"}, "notes_on_the_results": {"notes": ["Aligned by the mean electrostatic potential, HSE06's valence-band top lies 0.38 eV below r²SCAN's, and its conduction-band bottom 0.21 eV above r²SCAN's, whose gap is 1.38 eV with the supercell's settings. Unless it is said below, a deep level stays put while those edges move, so its depth changes by that edge's shift.", "The level (+1/−1) takes more than one electron at once (negative U), and there the charge 0 lies 0.58 eV higher.", "At a charge of +1, it has 1 Se at 1.53 Å. At a charge of −1, it has 1 Si at 1.48 Å, and one Si atom has moved 0.7 Å towards it."]}, "run_times": {"this_property": ["Our DFT code, r²SCAN single point (8 atoms, 4×4×4 k-mesh): 10 s on 4 vCPUs (AMD EPYC).", "Our DFT code, HSE06 single point with band energies (8 atoms, 75 k-points, bands at 2 k-points): 57 s on 16 vCPUs (AMD EPYC).", "Our DFT code, r²SCAN single point with band energies (8 atoms, 5×5×5 k-mesh, bands at 4 k-points): 11 s on 4 vCPUs (AMD EPYC).", "Our DFT code, r²SCAN DFPT Γ-point phonons, permittivity and Born charges with their ground state (8 atoms, 128 k-points, further k-points of its own for the field's response): 70 s on 16 vCPUs (AMD EPYC).", "pydefect, finite-size charge corrections, 15 runs: 2 to 3 s each on 4 vCPUs, summing to 31 s.", "Its runs, timed or not, include those on the perfect crystal, and any on an element, but not those behind its hull of competing phases."]}}